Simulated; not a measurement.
{"formula": "NiIrSe4", "space_group": "P2/m", "property": "relaxed structure and formation energy", "method": {"name": "r²SCAN+rVV10", "program": "dft", "known_error": "On layered crystals in our tests, it missed measured formation enthalpies by 0.08 eV per atom and volumes by 1.9% on average. Its competing phases and elements may have used any of our builds. Put on one zero, their energies agreed within 0.13 meV per atom in nine of ten, but about one magnetic run in fifty ended in another state."}, "notes": ["A learned potential took the relaxation's first steps, and DFT finished it. No distortion of lower symmetry was looked for, except any that an order of spins or orbitals brings, so the crystal may be unstable against one.", "The values with spin–orbit coupling rest on a further run, with no atom moved. All the others leave it out.", "The hull is built from a list of measured and predicted phases of these elements, in the same method. Most of those were relaxed by a learned potential and then loosely by DFT, which in a few left the potential's cell as it was.", "In our tests the cohesive energies of 22 transition metals missed by 0.4 eV per atom on average, and a compound carries its elements' errors in proportion.", "The states at the Fermi level are averaged over about 0.1 eV.", "A label such as Se1 counts that element's sites, in the structure's order.", "The formation energy is relative to ferromagnetic fcc Ni, fcc Ir and trigonal Se.", "Our list of phases has no other structure of this formula, so none was compared."], "structure": {"cell": {"a": 5.013, "b": 3.647, "c": 6.236, "beta": 92.13}, "sites": [["Ni", "1a", 0, 0, 0], ["Ir", "1f", 0, 0.5, 0.5], ["Se", "2m", 0.2666, 0, 0.347], ["Se", "2n", 0.2349, 0.5, 0.8533]], "relaxed_in": "r²SCAN+rVV10", "before_relaxation": {"source": "a calculated one from the Alexandria database", "space_group": "P2/m", "cell": {"a": 5.098, "b": 3.702, "c": 6.352, "beta": 94.08}, "sites": [["Ni", "1a", 0, 0, 0], ["Ir", "1f", 0, 0.5, 0.5], ["Se", "2m", 0.2664, 0, 0.36], ["Se", "2n", 0.2265, 0.5, 0.8602]]}}, "values": {"formation_energy_eV_per_atom": -0.35, "energy_above_hull_meV_per_atom": 30, "cohesive_energy_eV_per_atom": 4.24, "band_gap_eV": 0.0, "states_at_fermi_level_per_eV_per_atom": 0.33, "unenhanced_sommerfeld_coefficient_mJ_per_K2_per_mol_of_atoms": 0.79, "density_g_per_cm3": 8.26, "volume_Å3_per_atom": 18.99, "magnetic_order": "none", "formation_energy_with_spin_orbit_eV_per_atom": -0.351, "band_gap_with_spin_orbit_eV": 0.0, "states_at_fermi_level_with_spin_orbit_per_eV_per_atom": 0.33, "dimensions_of_bonding": 2, "is_polar": false, "nearest_neighbours_Å": {"Ni–Se": 2.37, "Ir–Se": 2.46}, "neighbours": {"Ni": "6 Se (4 at 2.37 and 2 at 2.50 Å) [NiSe₆ octahedron, angles 80 to 100°]", "Ir": "6 Se (2 at 2.46 and 4 at 2.47 Å) [IrSe₆ octahedron, angles 84 to 96°]", "Se1": "2 Ir at 2.47 Å, 1 Ni at 2.50 Å and 1 Se at 2.96 Å", "Se2": "2 Ni at 2.37 Å and 1 Ir at 2.46 Å"}, "shortest_distances_of_other_pairs_Å": {"Ni–Ir": 3.61, "Ni–Ni": 3.65, "Ir–Ir": 3.65}, "lowest_mixture_of_other_formulas": [{"formula": "IrSe2", "space_group": "Pnma", "share_of_atoms": 0.5, "formation_energy_eV_per_atom": -0.414, "structure_is_from": "the Materials Project"}, {"formula": "NiSe2", "space_group": "Pa-3", "share_of_atoms": 0.5, "formation_energy_eV_per_atom": -0.346, "structure_is_from": "the Materials Project"}], "energy_above_that_mixture_meV_per_atom": 30}, "notes_on_the_results": {"notes": ["Through its 6 Se, Ni shares edges with 2 Ni and 4 Ir. Through its 6 Se, Ir shares edges with 4 Ni and 2 Ir.", "The strongest bonds, judged by their lengths, form layers, and the shortest contact between those is Se–Se at 2.96 Å.", "No lower state came from starting with parallel or opposed spins."]}, "run_times": {"relaxation_and_ground_state": ["The learned potential PET-OMat, first guess at the structure, which DFT may not use (6 atoms): 8 s on 4 vCPUs (Intel Xeon).", "r²SCAN+rVV10 single point, 4 runs (6 atoms): from 12 s (384 k-points, light settings) to 16 s (80 k-points, spin-polarised) on 4 vCPUs (AMD EPYC), summing to 54 s.", "r²SCAN+rVV10 single point, 8 runs (spin-polarised, light settings): from 8 s (6 atoms, 400 k-points) to 17 s (12 atoms, 192 k-points) on 16 vCPUs (AMD EPYC), summing to 1.7 min.", "r²SCAN+rVV10 relaxation, 2 runs (6 atoms): 13 s (300 k-points, 7 steps) and 26 s (756 k-points, 8 steps) on 16 vCPUs (AMD EPYC).", "r²SCAN+rVV10 single point with band energies (6 atoms, 400 k-points, bands at 516 k-points): 10 s on 16 vCPUs (AMD EPYC).", "r²SCAN+rVV10 single point with density of states (6 atoms, 160 k-points, 1,280-point k-mesh for the density of states): 12 s on 16 vCPUs (AMD EPYC).", "r²SCAN+rVV10+SOC single point with density of states (6 atoms, 160 k-points, 1,280-point k-mesh for the density of states): 26 s on 16 vCPUs (AMD EPYC).", "Together these used 55 vCPU-minutes."]}}